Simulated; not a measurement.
{"formula": "EuCuP", "space_group": "P6_3/mmc", "property": "surface energy and work function", "of": {"face": "(1 0 -1 1)", "termination": "half a plane of Eu, with Cu at 0.27 Å beneath it as cut"}, "method": {"name": "r²SCAN on a slab", "program": "dft", "known_error": "In our r²SCAN tests on four faces of Fe and Ni, work functions were 0.25 to 1.0 eV too low, and Fe's mean surface energy matched measurement; other magnets' are untested."}, "notes": ["The slab was started in the crystal's magnetic order, and no other was tried at the face.", "The surface stress is rough: in our test on one face of a metal, it went from 0.8 to 1.9 N/m with the mesh and the thickness.", "The moments are sizes, for each element's outermost atoms, however deep those lie. Each is within a sphere whose radius is about 0.4 of its atom's shortest bond, so a change in that bond at the face changes the value by that alone.", "The cut leaves half of one plane on each side, and a face that ends in a whole plane can have very different values.", "The cut breaks 19.3 Eu–Cu (3.11 Å), 13.8 Eu–P (3.11 Å) and 5.5 Cu–P (2.33 Å) bonds per nm², for the two new faces together.", "The slab is bare and stoichiometric. A learned potential (PET-OMat) chose its cut and starting positions, from which r²SCAN relaxed it. A reconstruction may have been missed, and no other thickness was tried.", "The remaining notes are on the crystal's structure and ground state.", "r²SCAN puts Eu's filled 4f levels too high, which narrows the gap of a compound of divalent Eu or closes it, and its volume can be 5% too small.", "r²SCAN can choose the wrong magnetic order in a metal."], "values": {"surface_energy_J_per_m2": 1.11, "work_function_eV": 2.38, "tensile_surface_stress_averaged_over_directions_N_per_m": -0.1, "outer_atoms_move_out_from_slab_middle_A": {"Eu": -0.25}, "moment_within_spheres_of_topmost_atoms_μB": {"Eu": 6.89}, "their_moment_within_spheres_in_the_crystal_μB": {"Eu": 6.79}}, "structure": {"cell": {"a": 4.032, "c": 8.267}, "sites": [["Eu", "2a", 0, 0, 0], ["Cu", "2c", "1/3", "2/3", 0.25], ["P", "2d", "1/3", "2/3", 0.75]], "relaxed_in": "r²SCAN", "starting_structure": "a calculated one from the Materials Project", "slab": {"atoms": 48, "thickness_A": 12.9, "surface_cell": {"a": 8.06, "b": 9.2, "gamma": 77.3}}}, "ground_state": {"method": "r²SCAN", "program": "dft", "energy_above_hull_meV_per_atom": 0, "magnetic_order": "ferromagnetic"}, "notes_on_the_results": {"notes": ["Another cut of this face gives 1.15 J/m², as the mean of its two sides."]}, "run_times": {"this_property": ["The learned potential PET-OMat, first guess at the structure, which DFT may not use (6 atoms): 8 s on 4 vCPUs (AMD EPYC).", "The learned potential PET-OMat, screening and relaxations of candidate slabs, 3 runs (at most 96 atoms): from 22 s (1 face) to 3.1 min (13 faces) on 16 vCPUs (AMD EPYC), summing to 4.3 min.", "r²SCAN relaxation in a fixed cell, 4 runs (spin-polarised, cell with vacuum): from 73 s (24 atoms, 54 k-points, 4 steps) to 3.2 min (24 atoms, 36 k-points, 5 steps) on 16 vCPUs (AMD EPYC), summing to 8.7 min.", "r²SCAN single point, 6 runs (spin-polarised): from 46 s (12 atoms, 896 k-points) to 4.3 min (48 atoms, 42 k-points, cell with vacuum) on 16 vCPUs, summing to 13 min.", "r²SCAN single point, 2 runs (6 atoms, spin-polarised): 3.2 min (1,764 k-points) and 3.2 min (1,750 k-points) on 4 vCPUs (AMD EPYC).", "Together these used 7.4 vCPU-hours.", "These runs were for 4 cuts of its faces together."]}}